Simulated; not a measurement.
{"property": "capture of carriers at a defect's level", "host": "β-Ga₂O₃", "formula": "Ga2O3", "space_group": "C2/m", "defect": "Li on a site of Ga next to Zn on a site of Ga", "symbol": "Li_Ga–Zn_Ga", "level": "(0/-1)", "lies_on": "site 1 of Ga's 2 kinds (4 O at a mean 1.84 Å in the crystal) and site 1 of Ga's 2 kinds (4 O at a mean 1.84 Å in the crystal)", "series": ["Capture at the levels of Li_Ga–Zn_Ga in β-Ga₂O₃", "Capture at the (0/-1) level of Li_Ga in β-Ga₂O₃, alone and with a neighbouring defect", "Capture at the (0/-1) level of Zn_Ga in β-Ga₂O₃, alone and with a neighbouring defect"], "method": "Every value is calculated by DFT, and not measured, in our plane-wave PAW DFT code. Each is under its method's name: the screened hybrid HSE06; DD-r²SCAN, which is r²SCAN with a share of 1/ε∞ = 0.265 of unscreened exact exchange; the middle-range hybrid HISS; or plain r²SCAN, whose gap is too narrow. The cell has 170 sites, on r²SCAN's lattice, with one mean-value k-point and smooth cutoffs centred on 510 eV (HSE06 and HISS) and 540 eV (DD-r²SCAN and r²SCAN). Each charge's start came from a search of many sites, shapes and spins in r²SCAN and HSE06, on an earlier build. HSE06 relaxed those starts. To find two states that a downhill path joins, one charge's structure is then given the other charge and relaxed. Each method relaxed both states at those spins, and followed each along the line through the minima, with closed shells kept unpolarised. Lower electronic states were searched for at both minima's structures, and not at the other points. The points take a looser SCF tolerance than the default, which moved a test's energy by under 0.2 meV. Where the carrier leaves its orbital on the defect, the difference of the two curves is extended as a straight line. Levels have Kumagai and Oba's correction (Phys. Rev. B 89, 195205), and count from that method's own band edges. The ions beyond the cell are added, as a second vibration that a point charge displaces, to the relaxation energies, Huang–Rhys factors, light, barriers and cross-sections. Cross-sections follow Alkauskas, Yan and Van de Walle (Phys. Rev. B 90, 075202), on each method's anharmonic curves. All take HSE06's electron–phonon coupling with the bands within 26 meV of the edge, uncorrected for the cell's charge, and a point charge's Sommerfeld factor at HSE06's harmonic mean mass. That analysis is by our own code. There is no spin–orbit coupling, dispersion term, vibrational entropy or narrowing of the gap by vibrations.", "lab_check": {"result": "This kind missed most of the marks that were set before it was compared with measurements. Only its levels passed. The figures are HSE06's, mostly for Si, Ge and GaN, and no gate oxide or silicon nitride was checked.", "levels": "Passed in HSE06 and DD-r²SCAN, and missed in the other two. 55 of 57 were found, and missed by 0.13 eV on average (10% of the gap), and by up to 0.67. DD-r²SCAN's missed by 0.13, HISS's by 0.18 and r²SCAN's by 0.28. Differences within a host missed by 0.14 eV, which is 90% of their mean size, though those over 0.2 eV had the right sign in 93% of pairs. The only three in oxides (Ga₂O₃ and ZnO) were all about 0.4 eV too shallow (34 to 71% of their depth). HSE06's gaps of GaN and AlN are 8% too narrow, and the other hybrids' 5 to 16% too wide. Oxides' gaps may be further off.", "relaxation_energies": "Missed. 20 were too large by 0.17 eV on average (53% of the measured mean), as an offset and not a factor, and the other hybrids' were larger still. In GaN about 0.07 eV of that comes from how the measured ones are defined. Changes within a host were good to 28%, and those over 0.1 eV had the right sign in 96% of pairs. Ten phonon energies were 37% too low, largely as they leave out the ions beyond the cell.", "light": "Missed. All 16 energies were too low, by 0.45 eV on average (17%; DD-r²SCAN's missed by 12% and HISS's by 11%) and by up to 1.3 in ZnO, though changes over 0.2 eV within a host all had the right sign. Ten widths in GaN were within 11% on average, but their order was unreliable.", "cross_sections": "Missed badly. 30 of 44 got a value. The 16 that release under three times their relaxation energy were off by a median factor of 10, and by up to 10⁵. The other 14 were off by a median factor of about 6,000, and by up to 10¹⁰ or more, nearly all too low, as were all 7 at attractive centres.", "barriers": "Missed. The cross-sections' own had a value for only 11, which missed by 0.02 eV on average, or as much as their size. Of the 16 classical barriers on the curves, 8 were under 0.1 eV, and the rest were 0.12 to 2.3 eV. So a high barrier or a small cross-section here doesn't show that the real capture is slow."}, "known_error": "A random sample, of 69 levels of 25 defects, was repeated in HSE06 in a cell about twice as large, at one k-point. In gaps over 2 eV the levels moved by 0.3% of the gap on average, the relaxation energies by 1.5% of their mean and the barriers by 5% of theirs. In narrower gaps those were 1.3%, 7% and 27%, the last mostly in a few cases. Cross-sections typically moved under twofold, but at worst by over 10⁵ (in Ge). By the later, fuller set of those repeats, about one in nine distances between the minima, and one in seven Huang–Rhys factors, moved by 10% or more. Searching 26 crossings in all coordinates changed their barriers by about 20% of their mean, and lowered 5 by over 0.1 eV. In a small cell, VASP's HSE06 repeated 172 sums of the two relaxation energies to 0.3% of their mean in the wider gaps, and to 0.5% in the narrower. In one more it ended in another electronic state, and was 55% higher. A barrier that rests on an extended curve is rough. Searching 61 defects again, with three times the random moves, found a lower state at 7 of their 183 stable charges (4%).", "definitions": "Q is the mass-weighted distance along the straight line from the higher charge's minimum (x = 0) to the lower's (x = 1). A charge's relaxation energy is its energy at the other's structure above its own minimum. Its phonon energy is from the cell's curvature along Q about that minimum, and its Huang–Rhys factor counts the phonons in its relaxation. A barrier on the curves is the least classical energy at which the two states meet, with the carrier at its band's edge. Tunnelling or a crossing off the line can make a real activation energy far lower, and a repulsive centre's field adds to it. Marcus's is (released − λ)²/4λ, for the mean relaxation energy λ, where the two are within twofold. A capture is inverted if it releases more than the final charge's relaxation energy. Light's energies are vertical ones, between the level and that band's edge. They're given where they lie in the gap and both charges keep the carrier on the defect, and don't show that it glows. A width is at half height, for a Gaussian. It takes one vibration along the line for all those in the cell, and so is narrower than they would give wherever soft and stiff ones both take part. A cross-section is for direct capture by many phonons alone, into one final structure, and is the coefficient over √(3kT/m), with the density-of-states mass. It leaves out capture through excited or hydrogen-like states, other vibrations, Auger capture and light, so a real one can be far larger. The carrier is taken to be in its band, though many oxides trap holes by themselves. A host's atom between the sites, with an empty site beside it, has sometimes just swung aside by about 1 Å, with its bonds whole. A small v is a vacancy.", "notes_with_values_in_HSE06_unless_they_name_another_method": ["In this host HSE06 traps a hole with no defect, about 0.24 eV from its band's edge. So a defect binds one only by as much as its level is deeper than that.", "Some of these results are doubtful; see the notes after them."], "band_gap_eV": {"HSE06": 4.21, "DD-r²SCAN": 5.54, "HISS": 5.39, "r²SCAN": 3.02}, "level_above_valence_band_eV": {"HSE06": 1.63, "DD-r²SCAN": 2.37, "HISS": 2.17, "r²SCAN": 0.92}, "distance_between_the_minima_u½Å": {"HSE06": 2.43, "DD-r²SCAN": 2.43, "HISS": 2.47, "r²SCAN": 2.18}, "longest_move_of_an_atom_Å": {"HSE06": 0.33, "DD-r²SCAN": 0.3, "HISS": 0.28, "r²SCAN": 0.29}, "part_of_each_relaxation_energy_from_ions_beyond_the_cell_eV": 0.3, "states": [{"charge": 0, "net_spin_μB": 1, "structure_in_HSE06": "One Li lies on a 4-fold site of Ga, with 4 O at 1.85 to 2.12 Å. One Zn lies on a 4-fold site of Ga, with 4 O at 1.87 to 2.14 Å. Those two atoms are 3.64 Å apart. Of the host's other atoms, these have drawn together: O–O from 2.81 to 1.46 Å.", "relaxation_energy_eV": {"HSE06": 1.12, "DD-r²SCAN": 1.3, "HISS": 1.38, "r²SCAN": 0.75}, "phonon_energy_meV": {"HSE06": 40, "DD-r²SCAN": 40, "HISS": 39, "r²SCAN": 35}, "Huang_Rhys_factor": {"HSE06": 24.0, "DD-r²SCAN": 29.0, "HISS": 31.0, "r²SCAN": 17.0}}, {"charge": -1, "net_spin_μB": 0, "structure_in_HSE06": "One Li lies on a 4-fold site of Ga, with 4 O at 1.84 to 2.15 Å. One Zn lies on a 4-fold site of Ga, with 4 O at 1.89 to 2.15 Å. Those two atoms are 3.60 Å apart. Of the host's other atoms, these have drawn together: O–O from 2.81 to 1.46 Å.", "relaxation_energy_eV": {"HSE06": 1.53, "DD-r²SCAN": 1.55, "HISS": 1.59, "r²SCAN": 1.25}, "phonon_energy_meV": {"HSE06": 39, "DD-r²SCAN": 42, "HISS": 43, "r²SCAN": 39}, "Huang_Rhys_factor": {"HSE06": 35.0, "DD-r²SCAN": 33.0, "HISS": 34.0, "r²SCAN": 28.0}}], "electron_capture": {"reaction": "Li_Ga–Zn_Ga(0) + e⁻ → Li_Ga–Zn_Ga(-1)", "centre": "neutral", "energy_released_eV": {"HSE06": 2.58, "DD-r²SCAN": 3.17, "HISS": 3.23, "r²SCAN": 2.1}, "Marcus's_barrier_eV": {"HSE06": 0.29, "DD-r²SCAN": 0.54, "HISS": 0.51, "r²SCAN": 0.3}, "emitted_light_eV": {"HSE06": 1.05, "DD-r²SCAN": 1.63, "HISS": 1.64, "r²SCAN": 0.85}, "its_width_at_0_K_eV": {"HSE06": 0.7, "DD-r²SCAN": 0.67, "HISS": 0.67, "r²SCAN": 0.64}, "absorbed_light_that_frees_the_carrier_eV": {"HSE06": 3.7, "DD-r²SCAN": 4.48, "HISS": 4.61, "r²SCAN": 2.86}, "direct_multiphonon_cross_section_at_300_K_cm²": {"HSE06": 1.8e-19, "DD-r²SCAN": 7.4e-22, "HISS": 7.4e-22, "r²SCAN": 3.7e-19}, "its_range_among_the_hybrids_in_decades": 2.4, "in_HSE06": {"coupling_eV_per_u½Å": 0.0011, "coupling_taken_at": "Li_Ga–Zn_Ga(-1)", "Sommerfeld_factor_at_300_K": 1.0, "coefficient_at_300_K_cm³_per_s": 4.1e-12, "cross_section_cm²": {"150 K": 1.1e-19, "450 K": 3.1e-19}, "its_activation_energy_near_300_K_eV": 0.03}}, "hole_capture": {"reaction": "Li_Ga–Zn_Ga(-1) + h⁺ → Li_Ga–Zn_Ga(0)", "centre": "attractive", "energy_released_eV": {"HSE06": 1.63, "DD-r²SCAN": 2.37, "HISS": 2.17, "r²SCAN": 0.92}, "barrier_rests_on_an_extended_curve_in": "HSE06, DD-r²SCAN, HISS and r²SCAN", "barrier_on_the_curves_eV": {"HSE06": 0.09, "r²SCAN": 0.01}, "Marcus's_barrier_eV": {"HSE06": 0.02, "DD-r²SCAN": 0.16, "HISS": 0.08, "r²SCAN": 0.0}, "emitted_light_eV": {"HSE06": 0.51, "DD-r²SCAN": 1.07, "HISS": 0.78, "r²SCAN": 0.17}, "its_width_at_0_K_eV": {"DD-r²SCAN": 0.54, "HISS": 0.57}, "absorbed_light_that_frees_the_carrier_eV": {"HSE06": 3.16, "DD-r²SCAN": 3.92, "HISS": 3.75, "r²SCAN": 2.17}, "doubts_on_the_cross_section": "An attractive centre often captures much faster through its hydrogen-like states.", "direct_multiphonon_cross_section_at_300_K_cm²": {"HSE06": 1.2e-15, "DD-r²SCAN": 1.3e-17, "HISS": 3.1e-16, "r²SCAN": 6.7e-15}, "its_range_among_the_hybrids_in_decades": 2.0, "in_HSE06": {"coupling_eV_per_u½Å": 0.0034, "coupling_taken_at": "Li_Ga–Zn_Ga(0)", "Sommerfeld_factor_at_300_K": 28.0, "coefficient_at_300_K_cm³_per_s": 7.3e-09, "cross_section_cm²": {"150 K": 1.7e-15, "450 K": 1.1e-15}, "its_activation_energy_near_300_K_eV": -0.01}}, "agreement_between_methods": {"the_level_lies": {"in the gap's lower half": "HSE06, DD-r²SCAN, HISS and r²SCAN"}, "the_lower_barrier_on_the_curves_is": {"neither, within 0.05 eV or both too high": "HSE06", "the hole's": "DD-r²SCAN, HISS and r²SCAN"}, "the_electron's_capture_is": {"inverted": "HSE06, DD-r²SCAN, HISS and r²SCAN"}, "the_hole's_capture_is": {"inverted": "HSE06, DD-r²SCAN, HISS and r²SCAN"}, "range_of_λ_among_the_hybrids_as_percent_of_its_mean": 11}, "atoms_in_HSE06": {"orbital_that_takes_the_carrier": "By Löwdin's projections at x = 0.5 and one k-point, which can make like atoms differ, it has 58% on O5 (mostly p) and 26% on O6 (mostly p), and 1% on the half of the atoms that is furthest from the defect.", "bonds_and_near_distances_that_change_most_Å_from_0_to_-1": ["O5–O6 2.28 → 2.82", "O5–Ga3 1.977 → 1.838", "O5–Li1 1.932 → 1.842", "Ga1–O5 1.867 → 1.781", "Ga2–O6 1.963 → 1.881", "Ga3–O9 1.984 → 2.049", "O6–Zn1 1.942 → 1.893"], "columns": "atom | place at x = 0, in Å from the defect's middle | move to x = 1, in Å | moments at x = 0 and 1, in μB | Bader charges likewise", "nearest_atoms": ["Li1 | -0.82 -0.02 -1.62 | 0.06 0.07 0.00 | 0.00 0.00 | 0.89 0.89", "Zn1 | 0.82 0.02 1.62 | -0.01 0.02 0.00 | 0.00 0.00 | 1.34 1.34", "O1 | -1.09 -0.04 -3.45 | -0.04 -0.01 -0.01 | 0.01 0.00 | -1.39 -1.38", "O2 | -2.15 -0.06 -0.32 | 0.02 0.00 0.01 | 0.00 0.00 | -1.36 -1.36", "O3 | 1.13 -0.05 3.46 | 0.03 -0.01 0.01 | 0.00 0.00 | -1.32 -1.33", "O4 | 2.19 -0.06 0.29 | -0.01 -0.02 0.00 | 0.00 0.00 | -1.33 -1.33", "O5 | 0.29 1.49 -1.17 | 0.07 -0.01 -0.20 | 0.62 0.00 | -0.94 -1.37", "O6 | -0.25 1.54 1.05 | -0.09 -0.01 0.32 | 0.30 0.00 | -1.15 -1.33", "O7 | 0.20 -1.64 -0.72 | 0.00 -0.01 0.00 | 0.00 0.00 | -0.71 -0.71", "O8 | -0.12 -1.66 0.70 | 0.00 -0.01 0.00 | 0.00 0.00 | -0.72 -0.72", "Ga1 | -0.70 3.00 -1.65 | 0.07 -0.07 0.00 | 0.01 0.00 | 1.98 1.97", "Ga2 | -2.21 1.44 0.96 | 0.03 0.00 0.03 | 0.00 0.00 | 2.05 2.04", "Ga3 | 2.27 1.46 -1.02 | -0.09 0.00 -0.05 | 0.01 0.00 | 2.04 2.03", "O9 | 4.14 1.50 -0.38 | -0.04 0.00 0.00 | 0.00 0.00 | -1.35 -1.35"]}, "curves_in_HSE06": {"columns": "x | Q in u½Å | the cell's energy in eV above its own minimum, of Li_Ga–Zn_Ga(0) | of Li_Ga–Zn_Ga(-1). Brackets mark a point that the curve leaves out, as one charge's electrons are changing their state there or before it, and a dash one that wasn't obtained.", "points": ["-1.22 | -2.97 | 2.622 | –", "-0.96 | -2.33 | 1.449 | (5.198)", "-0.68 | -1.64 | 0.643 | 3.855", "-0.37 | -0.91 | 0.175 | 2.485", "0.00 | 0.00 | 0.000 | 1.235", "0.25 | 0.61 | 0.065 | 0.669", "0.50 | 1.21 | 0.244 | 0.288", "0.75 | 1.82 | 0.511 | 0.070", "1.00 | 2.43 | 0.826 | 0.000", "1.35 | 3.28 | (1.261) | 0.131", "1.75 | 4.26 | (1.814) | 0.592", "2.17 | 5.26 | – | 1.398", "2.60 | 6.31 | – | 2.603"]}, "host_crystal": {"primitive_cell_Å": ["0.0000 3.0398 0.0000", "-1.3888 0.0000 5.6410", "6.1283 -1.5199 0.0022"], "supercell_matrix": [[-2, -2, -1], [-4, 1, 0], [1, -1, -2]], "nearest_image_Å": 12.6, "means_over_directions_in_r²SCAN": {"optical_permittivity": 3.78, "static_permittivity": 11.0, "mean_longitudinal_optical_phonon_meV": 80}, "masses_of_one_band_and_valley_in_HSE06": {"electron": {"density_of_states": 0.27, "harmonic_mean": 0.27}, "hole": {"density_of_states": 3.7, "harmonic_mean": 3.6}}}, "notes_on_the_results": {"notes_with_values_in_HSE06_unless_they_name_another_method": ["In r²SCAN the search's lowest Li_Ga–Zn_Ga(-1) had a net spin of 2 μB, but that method's values here are at HSE06's spin."]}, "run_times": ["HSE06 relaxation and search for lower electronic states in our DFT code, 3 runs (170 atoms): 27 to 35 s each on one H100.", "HSE06 in our DFT code: both charges' relaxations, the points of both curves, and the searches for lower electronic states (170 atoms): 223 s on one H100.", "HSE06 relaxation of the perfect supercell, and band edges in the primitive cell, in our DFT code (170 atoms): 19 s on one H200.", "HSE06 electron–phonon couplings with the band edges in our DFT code (170 atoms): 168 s on one H100.", "DD-r²SCAN in our DFT code: both charges' relaxations, the points of both curves, and the searches for lower electronic states (170 atoms): 283 s on one H100.", "DD-r²SCAN relaxation of the perfect supercell, and band edges in the primitive cell, in our DFT code (170 atoms): 17 s on one H200.", "HISS in our DFT code: both charges' relaxations, the points of both curves, and the searches for lower electronic states (170 atoms): 326 s on one H100.", "HISS relaxation of the perfect supercell, and band edges in the primitive cell, in our DFT code (170 atoms): 51 s on one H200.", "r²SCAN in our DFT code: both charges' relaxations, the points of both curves, and the searches for lower electronic states (170 atoms): 836 s on 32 vCPUs (Intel Xeon 6975P-C).", "r²SCAN relaxation of the perfect supercell, and band edges in the primitive cell, in our DFT code (170 atoms): 20 s on 32 vCPUs (AMD EPYC)."]}